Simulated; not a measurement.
{"fragment": "Cl2", "formula": "Cl2", "face": "NiAl(110)", "about": "Part of a network of reactions for the thermal atomic layer deposition of NiAl on itself. The slab was cut from the crystal at rev-vdW-DF2's lattice (a = 2.881 Å), and is 6.2 Å thick, with its lowest 50% of atoms held and Al and Ni outermost. In rev-vdW-DF2 it had the lowest surface energy of 8 endings of 5 low-index faces that aren't polar, each in its smallest cell, at chemical potentials midway between those of the film's equilibria with its two neighbouring solids. In rev-vdW-DF2's tests of this slab with Cl, CO and an adatom, a finer k-mesh than the energies' moved an energy of adsorption by up to 0.02 eV (1.2%), a wider cell (where the site was the same) by 0.01 eV (1.1%), and more held layers by 0.04 eV (2.9%), where the percentages are of those energies' mean size.", "method": "Plane-wave PAW DFT. rev-vdW-DF2 made the structures and vibrations, from starts that learned potentials proposed, and r²SCAN+rVV10, optB88-vdW and RPBE are single points on those structures. optB88-vdW is close kin to rev-vdW-DF2, so their agreement shows little, and RPBE has no dispersion, so it binds large fragments too weakly. A star marks what is adsorbed. Each fragment is alone in its cell on a clean face, where a film that grows is crowded and rough. Energies are electronic, with no zero-point energy unless they say so. The slab is Al32Ni32, with its lowest 32 atoms held, in a cell of 0.94 nm² by 22.5 Å, with a dipole correction. Its k-mesh is 2×2 shifted for structures and 3×3 for energies, which are extrapolated from a Gaussian smearing of 0.2 eV. Each energy had a search for lower electronic states. rev-vdW-DF2's also tested for a magnet, and the other methods have spin only where it found one. Free molecules and solids were relaxed in rev-vdW-DF2 too, in cells and meshes of their own, and each method has one cutoff for them and the slab. Atoms count as bonded within 1.22 times the sum of their covalent radii plus 0.1 Å, and hollows of different stacking aren't told apart. Wavenumbers are with the slab held still, so by the reduced mass the stretch of a bond to one of its atoms is too low, by up to about half where that atom is much the lighter.", "search": "The learned potential PET-MAD relaxed 40 starts, which were made by docking it at random sites. Another learned potential relaxed 48 more starts. DFT relaxed 4 of the proposed structures.", "known_errors": ["Against 9 binding energies of H, O and small molecules on Ru, Rh and Ir, derived from measurements, the mean absolute error was 0.33 eV (29% of the mean size) in rev-vdW-DF2, 0.49 (43%) in r²SCAN+rVV10, 0.33 (29%) in optB88-vdW and 0.29 (25%) in RPBE. In rev-vdW-DF2, all of them were too strong. RPBE's error is mostly that of NH₃ and two alkanes, which it binds too weakly or not at all. In rev-vdW-DF2, 7 differences between them of over 0.2 eV (0.61 on average) were 25% off, and 100% had the right sign. So rev-vdW-DF2 missed our pass mark (0.2 eV and 25%, with differences under 50% off and 85% right in sign). Trends between faces are barely tested. No measured case had a halogen, a precursor or a large ligand, or was on Mo or a compound.", "A random 75 early fragments were searched again, about three times as hard and from another seed. In rev-vdW-DF2 that found a state over 0.1 eV lower (3% of a mean formation energy) in 6 of them, by at most 0.8 eV. The larger ones among them had had about 50 to 65 starts on PET-MAD, where later ones have 112."], "first_starts_that_became_something_else_on_PET-MAD": {"2 Cl*": 40}, "outcome": "No minimum was found in which it stays whole. In rev-vdW-DF2 the lowest of its starts relaxed to 2 Cl*.", "run_times": ["a search for a fragment's poses with the learned potential PET-MAD (66 atoms): 107 s on 16 vCPUs (AMD EPYC).", "relaxations with a learned potential, and not DFT (66 atoms): 6 s on one shared H100.", "rev-vdW-DF2 relaxation of a slab, 5 runs (64 to 66 atoms): 23 to 197 s each on 16 vCPUs (AMD EPYC).", "rev-vdW-DF2 single point on a slab, with a search for lower electronic states, 2 runs (64 atoms): 11 to 148 s each on 16 vCPUs (AMD EPYC).", "r²SCAN+rVV10 single point on a slab, with a search for lower electronic states (64 atoms): 71 s on 16 vCPUs (AMD EPYC).", "optB88-vdW single point on a slab, with a search for lower electronic states (64 atoms): 18 s on 16 vCPUs (AMD EPYC).", "RPBE single point on a slab, with a search for lower electronic states (64 atoms): 17 s on 16 vCPUs (AMD EPYC)."]}